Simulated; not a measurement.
{"film": "amorphous InGaZnO₄ (cooled at 3 K/ps)", "defect": "an added water molecule", "series": "Water molecules in amorphous InGaZnO₄ (cooled at 3 K/ps), from site to site", "method": "Plane-wave PAW DFT in our DFT code, at the one k-point (¼, ¼, ¼) and at the film's own fixed lattice. r²SCAN found the structures, with the middle of a smooth cutoff at 330 eV in the searches and then at 540 eV. HSE06, DD-PBE0 and HISS are single points at those structures, at 510 eV. DD-PBE0 has 1/ε∞ = 0.275 of exact exchange, by the film's calculated ε∞, and HISS is a double range-separated hybrid. An even number of electrons was relaxed without spin, and then tested for a lower magnetic state in r²SCAN, but not in the hybrids. \"HSE06, relaxed\" is no single point, but has each structure converged again in HSE06. At each charge DFT relaxed starting structures about the site. Where a first round of those gave a form of the wanted sort, with an even number of electrons, a learned potential proposed more. The lowest form of that sort was taken, which needn't be the lowest in the cell. Where hops were searched, it then settled, step by step, into any lower minimum that it reaches with its charge kept, either over less than 0.2 eV or, if that minimum is no hop away, by a way no higher than its lowest hop. The film wasn't annealed about it. Only the neutral molecule was searched, whole or split into two hydroxyls. For those, each H in turn was also tried on every O within 6 Å of the chosen one, so they needn't be neighbours. The first starts lay within about 3.5 Å of the chosen O, and were followed wherever they relaxed to. No dispersion correction was added, which would lower a molecule's energy in the film. Its turning and rattling are treated as harmonic vibrations, which is crude in a wide void. A formation energy counts from the free molecule at rest. The edges are from a 2×2×2 mesh through Γ. Electrons that spread over more than a quarter of the atoms are the band's, and give no value. Atoms' charges and spins, lengths and harmonic wavenumbers are r²SCAN's, the last with all but the defect's own atoms held. A free energy adds the ideal gases, those atoms' modes and an O₂'s spin states, less the chosen O's three modes for each O of the film that those atoms include or replace, and no other change in the film's vibrations or edges. To see whether the glass itself had relaxed, each of r²SCAN's forms was undone and relaxed, which can miss a gain. A form one hop away wasn't, and may include one. It's the end of a hop that was recorded, and others may end lower. In, Ga and Zn count as bonded to O, F or N within 2.65, 2.35 and 2.5 Å, and to Cl within 0.35 more. Two anions are bonded within 2.1 Å, or 2.3 with Cl. A metal's count of O leaves out an added O₂. Its bond to O is broken or made if it passes that length by 0.15 Å on both sides. Coordinates are in Å from the middle of the defect's anions, or from the O that has most of a lone hole, as are a form's distances to the chosen site and to other forms. The film's change leaves out any atom that is added or taken out, with its bonds.", "film's_making": "The film is modelled by 8 cubic, periodic and stoichiometric cells of 168 atoms, with no surface and no hydrogen of their own. A learned potential cooled each from a melt, at 3 K/ps from 1,900 to 700 K, at no pressure. r²SCAN relaxed the cells to zero pressure, though a cube keeps a shear stress of about 1 GPa, and aged them: it put a vacancy (neutral, and +2) or a proton at each O, or a hydride beside each metal atom, relaxed, undid that and relaxed again, and kept any form that was over 0.04 eV lower with no O–O or metal–metal bond. A wider search can still find lower ones. A sputtered or ALD film isn't made so, and its structure may differ.", "known_errors": "At 30 sites of ten such defects in three compositions, r²SCAN's search was repeated with up to twice the starts and other random shakes. Of their 55 forms, 51 kept their energy within 0.05 eV. The other four differed by 0.3 to 0.5 eV (20 to 35% of r²SCAN's mean gap), two each way, so a search can miss a lower form. In cells four times as large, relaxed again in r²SCAN at the lower cutoff and with no new search, 55 formation energies moved by 0.13 eV, and 39 levels by 0.12 (root mean squares; both about 9% of that gap). Those of charged added O, of two holes and of two trapped electrons moved by up to 0.5. At the same structures, 16 r²SCAN levels differed in VASP by 0.04 eV, and 47 formation energies by 0.08 (root mean squares; 3 and 6% of that gap).", "lab_check": "No energy or level of this defect in an amorphous film was compared with a measurement, so those and their trends with composition are unchecked. In crystals, the enthalpies of making Zn(OH)₂, GaOOH and In(OH)₃ from their metals' oxides and water vapour were compared with measured ones, at 298 K and with r²SCAN's harmonic modes. HSE06's were 20% off (0.14 eV for each H₂O; a root mean square), within our bar of 0.2 eV, DD-PBE0's 19%, HISS's 18% and r²SCAN's 6%. HSE06's changes between metals were off by 97% of the measured changes (0.2 eV), which misses our bar of 50%, mostly as it binds GaOOH's water too weakly. The other hybrids' were about as far off, and r²SCAN's by 25%.", "cell": {"atoms": "In24 Ga24 Zn24 O96", "side_Å": 12.85, "film's_density_g/cm³": 5.88}, "site": "cell 3, site 87, an O that was chosen beside its cell's widest void", "cell's_gap_eV": {"r²SCAN": 1.47, "HSE06": 2.58, "DD-PBE0": 3.52, "HISS": 3.5, "HSE06, relaxed": 2.67}, "charges": [{"charge": "0", "starting_structures": "175", "it_is": "two hydroxyls", "its_anions": [{"atom": "O", "its_metals_(and_how_many_O_each_has)": "Zn at 2.17 Å (5 O), In at 2.21 Å (6 O), Ga at 2.31 Å (6 O)", "Bader_charge_e": -1.27}, {"atom": "O", "its_metals_(and_how_many_O_each_has)": "Ga at 1.99 Å (6 O), In at 2.15 Å (6 O)", "Bader_charge_e": -1.28}], "hydrogen": [{"nearest_O_Å": 0.975, "next_O_Å": 2.03, "between_those_O_Å": 2.94, "nearest_O's_metals": "Ga at 1.99 Å (6 O), In at 2.15 Å (6 O)", "other_H_Å": 3.902, "Bader_charge_e": 0.6}, {"nearest_O_Å": 0.984, "next_O_Å": 1.87, "between_those_O_Å": 2.8, "nearest_O's_metals": "Zn at 2.17 Å (5 O), In at 2.21 Å (6 O), Ga at 2.31 Å (6 O)", "other_H_Å": 3.902, "Bader_charge_e": 0.6}], "from_the_chosen_site_Å": 1.55, "film's_change": {"furthest_move": "O by 1.16 Å", "move_over_0.5_Å": "2 O, 2 Ga and 1 Zn", "bonds_broken": "2 Ga–O and 2 Zn–O", "bonds_made": "2 In–O, 1 Ga–O and 2 Zn–O"}, "its_own_atoms'_wavenumbers_cm⁻¹": [3532, 3381, 1012, 1002, 918, 642, 436, 398, 384, 304, 257, 194], "formation_energy_eV": {"r²SCAN": -1.15, "HSE06": -0.8, "DD-PBE0": -0.85, "HISS": -1.01, "HSE06, relaxed": -0.8}, "to_add_for_a_free_energy_eV": {"against": "0.01 bar of H₂O", "100 °C": 0.83}, "lowest_form_of_the_other_sort": {"it_is": "a whole molecule", "its_anions": [{"atom": "O", "its_metals_(and_how_many_O_each_has)": "Zn at 2.18 Å (4 O), Zn at 2.22 Å (6 O)", "Bader_charge_e": -1.28}], "hydrogen": [{"nearest_O_Å": 0.984, "next_O_Å": 1.74, "between_those_O_Å": 2.66, "nearest_O's_metals": "Zn at 2.18 Å (4 O), Zn at 2.22 Å (6 O)", "other_H_Å": 1.584, "Bader_charge_e": 0.61}, {"nearest_O_Å": 1.047, "next_O_Å": 1.42, "between_those_O_Å": 2.46, "nearest_O's_metals": "Zn at 2.18 Å (4 O), Zn at 2.22 Å (6 O)", "other_H_Å": 1.584, "Bader_charge_e": 0.64}], "from_the_chosen_site_Å": 2.62, "film's_change": {"furthest_move": "Zn by 0.26 Å"}, "atoms_within_3.5_Å_xyz": "O 0.00 0.00 0.00; H -0.23 0.96 -0.07; H 0.53 -0.17 -0.88; Zn -1.98 -0.81 -0.46; Zn 1.71 -0.58 1.29; O 1.38 -0.27 -2.02; O -1.03 2.32 -0.78; O 1.66 -2.28 0.14; O -2.57 0.46 1.12; O -1.45 -2.53 0.19; O 0.25 -0.76 2.90; O 2.10 1.22 1.99; Zn -1.48 0.24 2.78; O -2.50 0.42 -1.96; Zn 2.01 1.54 -2.12; Ga 0.16 -3.26 0.59; Ga -2.56 2.11 0.30; Ga 2.62 -1.62 -1.36; Ga -1.21 1.87 -2.69", "its_own_atoms'_wavenumbers_cm⁻¹": [3348, 2228, 1679, 1204, 936, 769, 371, 294, 256], "formation_energy_eV": {"r²SCAN": -0.78, "HSE06": -0.48, "DD-PBE0": -0.5, "HISS": -0.57, "HSE06, relaxed": -0.48}, "to_add_for_a_free_energy_eV": {"against": "0.01 bar of H₂O", "100 °C": 0.85}}}], "two_hydroxyls_over_the_whole_molecule_eV": {"r²SCAN": -0.37, "HSE06": -0.32, "DD-PBE0": -0.35, "HISS": -0.44, "HSE06, relaxed": -0.32}, "note_on_the_runs": "A run of rough relaxations has up to four, with the time of all and the steps of the longest.", "run_times": ["rough r²SCAN relaxations of a search, in our DFT code, 46 runs (168 to 171 atoms): 59 to 2,159 s each on 4 vCPUs (AMD EPYC, Intel Xeon).", "relaxations with a learned potential, and not DFT (171 atoms): 6 s on one shared H100.", "r²SCAN relaxation and single point, in our DFT code, 3 runs (168 to 171 atoms): 168 to 702 s each on 8 vCPUs (AMD EPYC, Intel Xeon).", "single points in HSE06, DD-PBE0, HISS, with the search for lower states, in our DFT code, 2 runs (171 atoms): 40 to 42 s each on one H100.", "HSE06 relaxation and single point, in our DFT code, 2 runs (171 atoms): 23 to 27 s each on one H100.", "r²SCAN force constants by finite differences, in our DFT code, 3 runs (168 to 171 atoms): 474 to 1,868 s each on 8 vCPUs (Intel Xeon).", "the molecule H₂O in each method, with its modes, in our DFT code (3 atoms): 227 s on 8 vCPUs (AMD EPYC).", "rough r²SCAN relaxations of a search, in our DFT code (168 atoms): 49 s on 8 vCPUs (AMD EPYC).", "single points in HSE06, DD-PBE0, HISS, with the search for lower states, in our DFT code (168 atoms): 37 s on one H200.", "HSE06 relaxation and single point, in our DFT code (168 atoms): 23 s on one H200.", "single points in r²SCAN, HSE06, DD-PBE0, HISS, with the search for lower states, in our DFT code (168 atoms): 117 s on one H200.", "single points in HSE06, with the search for lower states, in our DFT code (168 atoms): 40 s on one H200."]}